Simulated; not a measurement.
{"formula": "Cs2U(BO3)2", "space_group": "R-3m", "property": "band gap", "method": {"name": "HSE06, without phonons or spin–orbit coupling", "program": "dft", "known_error": "We have no test on such magnets, and in our tests on four magnetic dioxides of actinides HSE06 missed the measured gap by 0.3 eV on average."}, "notes": ["The least direct gap is taken within one spin.", "Spin–orbit coupling, which is left out, splits a partly filled f shell, and may change this gap markedly.", "Coordinates of k are in the reciprocal axes of the conventional cell.", "The remaining notes are on the crystal's structure and ground state.", "The ground state's moments on uranium are the spins alone, without the orbital moments that spin–orbit coupling brings. The real moments on uranium, and their order, may be quite different, or they may vanish.", "r²SCAN+U can choose the wrong magnetic order, or give one to a crystal that really has none."], "caution": "The crystal's structure or ground state is in some doubt; see the notes after the results.", "structure": {"cell": {"a": 5.62, "c": 20.441}, "sites": [["Cs", "6c", 0, 0, 0.212], ["U", "3a", 0, 0, 0], ["B", "6c", 0, 0, 0.3958], ["O", "18h", 0.1421, 0.8579, 0.6034]], "relaxed_in": "r²SCAN+U (U = 1 eV on uranium)", "starting_structure": "a calculated one from the Alexandria database"}, "values": {"band_gap_eV": 3.05, "gap_type": "indirect", "valence_top_at": "zone-boundary point k = (0, 0.5, 1)", "conduction_bottom_at": "zone-boundary point k = (0, 0, 1.5)", "least_direct_gap_eV": 3.12, "least_direct_gap_at": "zone-boundary point k = (0, 0, 1.5)", "band_gap_with_spin_orbit_eV": null, "sizes_of_the_largest_moments_within_atomic_spheres_μB": {"U": 1.7}}, "ground_state": {"method": "r²SCAN+U", "program": "dft", "energy_above_hull_meV_per_atom": 17, "band_gap_eV": 1.68, "band_gap_with_spin_orbit_eV": 1.62, "magnetic_order": "ferromagnetic", "kind_of_order_is_decided_in_this_method": false}, "notes_on_the_results": {"notes": ["Both edges belong to the majority spin.", "HSE06 with spin–orbit coupling isn't set up here for magnets. The change that the coupling makes in r²SCAN+U would leave a gap of 2.99 eV, but what it does to this partly filled shell there needn't hold in HSE06.", "The remaining notes are on the crystal's structure and ground state.", "The magnetic order is undecided, since the lowest states are too close to rank with confidence.", "The gap depends on the order: in r²SCAN+U and on the same k-points, another state, with opposed spins and no net moment, has a gap that is 0.24 eV wider.", "An order of the f orbitals strains the crystal by up to 0.4% and shifts atoms by up to 0.01 Å, which is averaged out in the structure that is given."]}, "run_times": {"this_property": ["HSE06 single point with band energies, 2 runs (11 atoms, 45 k-points, bands at 6 k-points, spin-polarised): 5.0 to 5.5 min each on 16 vCPUs (Intel Xeon).", "PBEsol+U single point, 2 runs (11 atoms, 15 k-points, spin-polarised): 8 to 12 s each on 4 vCPUs (Intel Xeon).", "PBEsol+U search for the lowest filling of the orbitals (11 atoms, 15 k-points, spin-polarised, light settings): 25 s on 4 vCPUs (Intel Xeon).", "Together these used 2.8 vCPU-hours."]}}